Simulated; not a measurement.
{"formula": "Mn3Te4", "space_group": "C2/m", "property": "magnetic moments under pressure", "method": {"name": "r²SCAN, from cells of slightly less and more volume with the shape and atoms relaxed, at 0 K", "program": "dft", "known_error": "In our tests of r²SCAN on three strongly magnetic metals, the net moment's fall with pressure was within 12% of the measured one in two of them, but three times too small in YFe₂, and in 29 crystals whose d ln m/d ln V was 1 or more, another meta-GGA found no magnetic order in half, and typically differed by a factor of two in the rest."}, "notes": ["r²SCAN can give V, Cr or Mn moments that are too large, or that the real metal lacks, and may then make it far too soft. In one test, on ten metals in which a third or more of the atoms were of those elements and had at least 1 μB, three bulk moduli were 24 to 43% below the measured ones, and the rest within 18%.", "The values leave out spin–orbit coupling.", "The remaining notes are on the crystal's structure and ground state.", "r²SCAN can give a metal moments that are too large, or that the real one lacks, and can choose the wrong order.", "r²SCAN's large moments on Mn made several metals' volumes over 5% too large in our tests."], "caution": "The crystal's structure or ground state is in some doubt; see the notes after the results.", "values": {"log_moment_slope_with_log_volume": 0.36, "hydrostatic_bulk_modulus_GPa": 45.9}, "structure": {"cell": {"a": 14.723, "b": 4.103, "c": 7.055, "beta": 120.27}, "sites": [["Mn", "2a", 0, 0, 0], ["Mn", "4i", 0.2626, 0, 0.2422], ["Te", "4i", 0.1168, 0, 0.7866], ["Te", "4i", 0.365, 0, 0.7072]], "relaxed_in": "r²SCAN", "starting_structure": "a calculated one from the Open Quantum Materials Database"}, "ground_state": {"method": "r²SCAN", "program": "dft", "energy_above_hull_meV_per_atom": 46, "magnetic_order": "ferromagnetic", "kind_of_order_is_decided_in_this_method": false}, "notes_on_the_results": {"notes": ["With 2% less and more volume (steps of 0.02 in ln V), and the shape and atoms relaxed, in the same magnetic order, the pressure changes by +0.97 and −0.87 GPa, which is a bulk modulus of 45.9 GPa. Each 1% of volume changes a by 0.44%, b by 0.27% and c by 0.26%, and the angles too.", "The integral of the spin density's size, which is 2.00 μB per atom, changes by −0.71% when squeezed and by +0.71% when stretched, so d ln m/d ln V is 0.36. The net moment changes by +0.001 and −0.002 μB per formula unit.", "The remaining notes are on the crystal's structure and ground state.", "The magnetic order is undecided, since the lowest states are too close to rank with confidence."]}, "run_times": {"this_property": ["r²SCAN relaxation in a fixed cell, 9 runs (7 atoms, 480 k-points, spin-polarised): from 26 s (2 steps) to 44 s (4 steps) on 16 vCPUs (AMD EPYC), summing to 4.8 min."]}}